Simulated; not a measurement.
{"formula": "La2IrPd3As4", "space_group": "P-4m2", "property": "relaxed structure and formation energy", "method": {"name": "r²SCAN", "program": "dft", "known_error": "On compounds other than oxides and halides in our tests, it missed measured formation enthalpies by 0.06 eV per atom and volumes by 1.6% on average. Its competing phases and elements may have used any of our builds. Put on one zero, their energies agreed within 0.13 meV per atom in nine of ten, but about one magnetic run in fifty ended in another state."}, "notes": ["A learned potential took the relaxation's first steps, and DFT finished it. No distortion of lower symmetry was looked for, except any that an order of spins or orbitals brings, so the crystal may be unstable against one.", "The values with spin–orbit coupling rest on a further run, with no atom moved and the spins started along c. All the others leave it out.", "The hull is built from a list of measured and predicted phases of these elements, in the same method. Most of those were relaxed by a learned potential and then loosely by DFT, which in a few left the potential's cell as it was.", "In our tests the cohesive energies of 22 transition metals missed by 0.4 eV per atom on average, and a compound carries its elements' errors in proportion.", "The states at the Fermi level are averaged over about 0.1 eV.", "A label such as Pd1 counts that element's sites, in the structure's order.", "Our list of phases has no other structure of this formula, so none was compared."], "caution": "Some of these results are doubtful; see the notes after them.", "values": {"formation_energy_eV_per_atom": -0.931, "energy_above_hull_meV_per_atom": 105, "cohesive_energy_eV_per_atom": 4.81, "band_gap_eV": 0.0, "states_at_fermi_level_per_eV_per_atom": 0.34, "unenhanced_sommerfeld_coefficient_mJ_per_K2_per_mol_of_atoms": 0.81, "density_g_per_cm3": 9.29, "volume_Å3_per_atom": 19.47, "magnetic_order": "ferromagnetic", "kind_of_order_is_decided_in_this_method": false, "net_moment_μB_per_formula_unit": 0.32, "formation_energy_with_spin_orbit_eV_per_atom": -0.927, "band_gap_with_spin_orbit_eV": 0.0, "states_at_fermi_level_with_spin_orbit_per_eV_per_atom": 0.36, "dimensions_of_bonding": 3, "is_polar": false, "nearest_neighbours_Å": {"Pd–As": 2.49, "Ir–As": 2.55, "La–Ir": 3.32}, "neighbours": {"La": "2 Ir at 3.32 Å, 6 Pd (2 at 3.32 and 4 at 3.39 Å) and 8 As (4 at 3.32 and 4 at 3.36 Å) [1 more As at 3.74 Å]", "Ir": "4 As at 2.55 Å, 4 Pd at 3.14 Å and 4 La at 3.32 Å [IrAs₄ tetrahedron, angles 104 to 120°]", "Pd1": "4 As at 2.55 Å, 4 Ir at 3.14 Å and 4 La at 3.32 Å [PdAs₄ tetrahedron, angles 104 to 120°]", "Pd2": "5 As (1 at 2.49 and 4 at 2.52 Å) and 4 La at 3.39 Å [distorted PdAs₅ square pyramid]", "As1 and As2": "4 Pd at 2.52 Å and 4 La at 3.32 Å", "As3": "3 Pd (1 at 2.49 and 2 at 2.55 Å), 2 Ir at 2.55 Å and 4 La at 3.36 Å"}, "shortest_distances_of_other_pairs_Å": {"Pd–Pd": 3.94}, "lowest_mixture_of_other_formulas": [{"formula": "LaPdAs", "space_group": "P6_3/mmc", "share_of_atoms": 0.3, "formation_energy_eV_per_atom": -1.398, "structure_is_from": "the Materials Project"}, {"formula": "LaPd3As2", "space_group": "C2/m", "share_of_atoms": 0.3, "formation_energy_eV_per_atom": -0.926, "structure_is_by_analogy": true}, {"formula": "LaIrPdAs2", "space_group": "P4/nmm", "share_of_atoms": 0.25, "formation_energy_eV_per_atom": -1.02, "structure_is_by_analogy": true}, {"formula": "IrAs2", "space_group": "P2_1/c", "share_of_atoms": 0.15, "formation_energy_eV_per_atom": -0.555, "structure_is_from": "the Materials Project"}], "energy_above_that_mixture_meV_per_atom": 105}, "structure": {"cell": {"a": 4.434, "c": 9.9}, "sites": [["La", "2g", 0, 0.5, 0.2499], ["Ir", "1a", 0, 0, 0], ["Pd", "1b", 0.5, 0.5, 0], ["Pd", "2g", 0, 0.5, 0.6206], ["As", "1c", 0.5, 0.5, 0.5], ["As", "1d", 0, 0, 0.5], ["As", "2g", 0, 0.5, 0.8719]], "relaxed_in": "r²SCAN", "before_relaxation": {"source": "a calculated one from the Alexandria database", "space_group": "P-4m2", "cell": {"a": 4.443, "c": 10.017}, "sites": [["La", "2g", 0, 0.5, 0.2499], ["Ir", "1a", 0, 0, 0], ["Pd", "1b", 0.5, 0.5, 0], ["Pd", "2g", 0, 0.5, 0.6226], ["As", "1c", 0.5, 0.5, 0.5], ["As", "1d", 0, 0, 0.5], ["As", "2g", 0, 0.5, 0.8713]]}}, "notes_on_the_results": {"notes": ["Through its 8 As, La shares faces with 4 La and 5 Pd, edges with 4 La, 2 Ir and 2 Pd, and corners with 4 La, 4 Ir and 8 Pd. Through its 4 As, Ir shares edges with 4 La and 4 Pd, and corners with 8 La, 4 Ir (Ir–As–Ir 120°) and 4 Pd. Through its 4 As, Pd1 shares edges with 4 La and 4 Ir, and corners with 8 La and 8 Pd (Pd–As–Pd 120°). Through its 5 As, Pd2 shares faces with 5 La, edges with 4 Pd, and corners with 4 La, 2 Ir and 6 Pd (Pd–As–Pd 120 to 123°).", "The formation energy is relative to double hcp La, fcc Ir, fcc Pd (ferromagnetic in r²SCAN, unlike the real metal; the moments lower that metal by about 10 meV per Pd atom) and black As (not its usual form).", "The magnetic order is undecided, since the lowest states are too close to rank with confidence. DFT often gives a metal weak moments that the real one lacks, so this one's may not be real."]}, "run_times": {"relaxation_and_ground_state": ["The learned potential PET-MAD, first guess at the structure, which DFT may not use (10 atoms): 14 s on 4 vCPUs (AMD EPYC).", "r²SCAN single point, 8 runs (10 atoms): from 19 s (192 k-points, light settings) to 51 s (256 k-points, spin-polarised, light settings) on 4 vCPUs (Intel Xeon), summing to 5.2 min.", "r²SCAN single point, 9 runs (spin-polarised): from 23 s (20 atoms, 100 k-points, light settings) to 2.0 min (20 atoms, 128 k-points, light settings) on 16 vCPUs, summing to 7.9 min.", "r²SCAN relaxation (10 atoms, 196 k-points, 5 steps): 45 s on 4 vCPUs (Intel Xeon).", "r²SCAN relaxation, 2 runs (spin-polarised, 5 steps): 61 s (10 atoms, 512 k-points) and 95 s (20 atoms, 256 k-points) on 16 vCPUs (Intel Xeon).", "r²SCAN single point with band energies (10 atoms, 512 k-points, bands at 126 k-points, spin-polarised): 42 s on 16 vCPUs (Intel Xeon).", "r²SCAN single point with density of states (10 atoms, 147 k-points, 1,176-point k-mesh for the density of states, spin-polarised): 17 s on 16 vCPUs (AMD EPYC).", "r²SCAN+SOC single point with density of states (10 atoms, 147 k-points, 1,176-point k-mesh for the density of states): 37 s on 16 vCPUs (AMD EPYC).", "Together these used 3.6 vCPU-hours."]}}